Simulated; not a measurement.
{"formula": "Ba2PdPaO6", "space_group": "P4/mmm", "property": "plasma frequency and Fermi velocity", "method": {"name": "r²SCAN", "program": "The DFT code and BoltzTraP2 26.3.1", "known_error": "In our tests on 28 metals, its plasma frequencies missed the measured ones by 13% in the median and were mostly too high, most of all in the magnets Fe and FeSn, at 1.7 and 2.6 times the measured."}, "notes": ["BoltzTraP2 interpolated the bands from 324 irreducible k-points. The sums over the Fermi surface are at 300 K, without spin–orbit coupling. The plasma frequency is Drude's, unscreened. All electrons are taken to have one mean free path λ, which isn't calculated. Correlations that make electrons heavier are left out.", "In reality an actinide's 5f bands are much changed by spin–orbit coupling and by correlation, which are left out, so these figures are only a rough guide wherever those bands reach the Fermi level.", "The remaining notes are on the crystal's structure and ground state.", "Few compounds of Pa have been made, so a missing competing phase is likelier than usual."], "values": {"plasma_frequency_eV": 3.08, "rms_fermi_velocity_1e5_m_per_s": 8.53, "resistivity_times_mean_free_path_1e-16_ohm_m2": 45.7, "lowest_plasma_frequency_eV": 0.61, "highest_plasma_frequency_eV": 3.75, "resistivity_times_mean_free_path_along_best_axis_1e-16_ohm_m2": 31.4, "resistivity_times_mean_free_path_along_worst_axis_1e-16_ohm_m2": 508}, "structure": {"cell": {"a": 4.321, "c": 8.334}, "sites": [["Ba", "2g", 0, 0, 0.2087], ["Pd", "1c", 0.5, 0.5, 0], ["Pa", "1d", 0.5, 0.5, 0.5], ["O", "2e", 0, 0.5, 0.5], ["O", "2f", 0, 0.5, 0], ["O", "2h", 0.5, 0.5, 0.2447]], "relaxed_in": "r²SCAN", "starting_structure": "a calculated one from the Alexandria database"}, "ground_state": {"method": "r²SCAN", "program": "dft", "energy_above_hull_meV_per_atom": 38, "magnetic_order": "none"}, "notes_on_the_results": {"notes": ["The plasma frequency is 3.75 eV in the ab plane and 0.61 along c, with a root mean square of 3.08. On their own k-mesh, these sums have 0.078 states per eV and atom at the Fermi level.", "The resistivity times λ is 31.4 × 10⁻¹⁶ Ω m² in the ab plane and 508 along c, with a harmonic mean of 45.7."]}, "run_times": {"this_property": ["r²SCAN single point with band energies (10 atoms, 294 k-points, bands at 60 k-points): 25 s on 4 vCPUs (Intel Xeon).", "r²SCAN single point with band energies, 4 runs (10 atoms, 294 k-points): from 4 s (bands at 135 k-points) to 26 s (bands at 320 k-points) on 16 vCPUs, summing to 54 s.", "BoltzTraP2, band interpolation and Boltzmann transport, 3 runs (10 atoms, 2 bands): from 5 s (60 irreducible k-points) to 6 s (135 irreducible k-points) on 4 vCPUs (Intel Xeon), summing to 16 s.", "Together these used 17 vCPU-minutes."]}}